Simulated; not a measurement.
{"formula": "La2MnCo3As4", "space_group": "P-4m2", "property": "relaxed structure and formation energy", "method": {"name": "r²SCAN", "program": "dft", "known_error": "On magnetic metals in our tests, it missed measured formation enthalpies by 0.08 eV per atom and volumes by 2% on average. Its competing phases and elements may have used any of our builds. Put on one zero, their energies agreed within 0.13 meV per atom in nine of ten, but about one magnetic run in fifty ended in another state."}, "notes": ["A learned potential took the relaxation's first steps, and DFT finished it. No distortion of lower symmetry was looked for, except any that an order of spins or orbitals brings, so the crystal may be unstable against one.", "The hull is built from a list of measured and predicted phases of these elements, in the same method. Most of those were relaxed by a learned potential and then loosely by DFT, which in a few left the potential's cell as it was.", "In our tests the cohesive energies of 22 transition metals missed by 0.4 eV per atom on average, and a compound carries its elements' errors in proportion.", "The states at the Fermi level are averaged over about 0.1 eV.", "A label such as Co1 counts that element's sites, in the structure's order.", "Our list of phases has no other structure of this formula, so none was compared.", "r²SCAN puts the magnetic metals Cr, Fe and Co too low in energy beside many of their compounds, so one that has been made can seem unstable, most of all where that element is among its competing phases. In our tests, the formation energies of CoSb, Co₂P, Zr₂Co, HfCo₂, FeGe, FeSi and Cr₃Si lay about 0.1 to 0.2 eV per atom above measured ones, but those of Pt's alloys with Cr or Fe (CrPt₃, FePt, FePt₃ and Fe₃Pt) lay about as far below.", "r²SCAN can give a metal moments that are too large, or that the real one lacks, and can choose the wrong order."], "caution": "Some of these results are doubtful; see the notes after them.", "structure": {"cell": {"a": 4.236, "c": 9.815}, "sites": [["La", "2g", 0, 0.5, 0.2679], ["Mn", "1a", 0, 0, 0], ["Co", "1b", 0.5, 0.5, 0], ["Co", "2g", 0, 0.5, 0.6054], ["As", "1c", 0.5, 0.5, 0.5], ["As", "1d", 0, 0, 0.5], ["As", "2g", 0, 0.5, 0.8534]], "relaxed_in": "r²SCAN", "before_relaxation": {"source": "a calculated one from the Alexandria database", "space_group": "P-4m2", "cell": {"a": 4.208, "c": 9.774}, "sites": [["La", "2g", 0, 0.5, 0.2584], ["Mn", "1a", 0, 0, 0], ["Co", "1b", 0.5, 0.5, 0], ["Co", "2g", 0, 0.5, 0.6117], ["As", "1c", 0.5, 0.5, 0.5], ["As", "1d", 0, 0, 0.5], ["As", "2g", 0, 0.5, 0.86]]}}, "values": {"formation_energy_eV_per_atom": -0.776, "energy_above_hull_meV_per_atom": 100, "cohesive_energy_eV_per_atom": 4.45, "band_gap_eV": 0.0, "states_at_fermi_level_per_eV_per_atom": 0.37, "unenhanced_sommerfeld_coefficient_mJ_per_K2_per_mol_of_atoms": 0.87, "density_g_per_cm3": 7.63, "volume_Å3_per_atom": 17.61, "magnetic_order": "ferrimagnetic", "kind_of_order_is_decided_in_this_method": true, "net_moment_μB_per_formula_unit": 1.76, "dimensions_of_bonding": 3, "is_polar": false, "nearest_neighbours_Å": {"Co–As": 2.36, "Mn–As": 2.56, "La–As": 3.11}, "neighbours": {"La": "8 As (4 at 3.11 and 4 at 3.22 Å), 7 Co (4 at 3.24, 1 at 3.31 and 2 at 3.38 Å) and 2 Mn at 3.38 Å [1 more As at 4.07 Å]", "Mn": "4 As at 2.56 Å, 4 Co at 3.00 Å and 4 La at 3.38 Å [MnAs₄ tetrahedron]", "Co1": "4 As at 2.56 Å, 4 Mn at 3.00 Å and 4 La at 3.38 Å [CoAs₄ tetrahedron]", "Co2": "5 As (4 at 2.36 and 1 at 2.43 Å) and 5 La (4 at 3.24 and 1 at 3.31 Å) [distorted CoAs₅ square pyramid]", "As1 and As2": "4 Co at 2.36 Å and 4 La at 3.11 Å", "As3": "3 Co (1 at 2.43 and 2 at 2.56 Å), 2 Mn at 2.56 Å and 4 La at 3.22 Å"}, "shortest_distances_of_other_pairs_Å": {"Co–Co": 3.64}, "lowest_mixture_of_other_formulas": [{"formula": "LaAs", "space_group": "Fm-3m", "share_of_atoms": 0.4, "formation_energy_eV_per_atom": -1.838, "structure_is_from": "the Materials Project"}, {"formula": "MnCoAs", "space_group": "P4/nmm", "share_of_atoms": 0.3, "formation_energy_eV_per_atom": -0.332, "structure_is_by_analogy": true}, {"formula": "CoAs2", "space_group": "P2_1/c", "share_of_atoms": 0.15, "formation_energy_eV_per_atom": -0.277, "structure_is_from": "the Materials Project"}, {"formula": "Co", "share_of_atoms": 0.15}], "energy_above_that_mixture_meV_per_atom": 100}, "notes_on_the_results": {"notes": ["Through its 8 As, La shares faces with 4 La and 5 Co, edges with 4 La, 2 Mn and 2 Co, and corners with 4 La, 4 Mn and 8 Co. Through its 4 As, Mn shares edges with 4 La and 4 Co, and corners with 8 La, 4 Mn (Mn–As–Mn 112°) and 4 Co. Through its 4 As, Co1 shares edges with 4 La and 4 Mn, and corners with 8 La and 8 Co (Co–As–Co 112 to 124°). Through its 5 As, Co2 shares faces with 5 La, edges with 4 Co, and corners with 4 La, 2 Mn and 6 Co (Co–As–Co 124 to 128°).", "The formation energy is relative to double hcp La, antiferromagnetic δ-Mn (lower in r²SCAN than its usual form), ferromagnetic fcc Co (lower in r²SCAN than its usual form) and black As (not its usual form).", "In its magnetic order, a distortion shifts atoms by up to 0.01 Å, which is averaged out in the structure that is given."]}, "run_times": {"relaxation_and_ground_state": ["The learned potential PET-OMat, first guess at the structure, which DFT may not use (10 atoms): 6 s on 4 vCPUs (AMD EPYC).", "r²SCAN single point, 10 runs (spin-polarised): from 24 s (10 atoms, 64 k-points) to 1.9 min (20 atoms, 98 k-points, light settings) on 4 vCPUs (Intel Xeon), summing to 9.0 min.", "r²SCAN single point, 13 runs (spin-polarised): from 33 s (20 atoms, 108 k-points, light settings) to 3.1 min (40 atoms, 144 k-points) on 16 vCPUs, summing to 20 min.", "r²SCAN relaxation, 7 runs (spin-polarised): from 29 s (10 atoms, 256 k-points, 5 steps) to 5.0 min (40 atoms, 75 k-points, 6 steps) on 16 vCPUs (Intel Xeon), summing to 18 min.", "r²SCAN single point (40 atoms, 72 k-points, spin-polarised, light settings): 8.4 min on 16 vCPUs (Intel Xeon).", "r²SCAN single point with band energies (20 atoms, 243 k-points, bands at 110 k-points, spin-polarised): 2.7 min on 16 vCPUs (Intel Xeon).", "Together these used 14 vCPU-hours."]}}